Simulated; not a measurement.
{"formula": "NaBa3Ir2O9", "space_group": "P6_3/mmc", "property": "refractive index and optical absorption", "method": {"name": "r²SCAN by independent particles, moved to HSE06's gap, without excitons, local fields, phonons or spin–orbit coupling", "program": "dft", "known_error": "We have no test on magnets, and in our tests on 54 other crystals with direct gaps over 1.2 eV, it missed the refractive index measured below the gap by 3% on average."}, "notes": ["Spin–orbit coupling, which is left out, may change the gap and this spectrum.", "The onsets share the error of HSE06's gap. In our one test on a magnet of a 4d or 5d metal HSE06's gap was about 2 eV wider than the measured one, and in 44 magnetic insulators of 3d metals it missed by 0.7 eV on average.", "Coordinates of k are in the reciprocal axes of the conventional cell.", "The remaining notes are on the crystal's structure and ground state.", "The ground state's two gaps alone don't show whether spin–orbit coupling has inverted the bands.", "With spin–orbit coupling a gap in r²SCAN is usually too narrow, unless the bands are inverted, so it needn't be nearer the real one than the gap without.", "The magnetic orders were compared without spin–orbit coupling, which is strong on Ir, and can change which is lowest.", "r²SCAN can choose the wrong magnetic order, or give one to a crystal that really has none."], "caution": "Some of these results are doubtful; see the notes after them.", "structure": {"cell": {"a": 5.9, "c": 14.39}, "sites": [["Na", "2a", 0, 0, 0], ["Ba", "2b", 0, 0, 0.25], ["Ba", "4f", "1/3", "2/3", 0.0888], ["Ir", "4f", "1/3", "2/3", 0.6594], ["O", "6h", 0.5111, 0.0222, 0.25], ["O", "12k", 0.1784, 0.3568, 0.5894]], "relaxed_in": "r²SCAN", "starting_structure": "a calculated one from the Materials Project"}, "values": {"refractive_index_at_long_wavelengths": 2.63, "electronic_permittivity": 6.97, "refractive_index_at_589_nm": 2.21, "refractive_index_at_589_nm_by_polarisation": {"across c": 2.4, "along c": 1.83}, "birefringence_at_long_wavelengths": 0.53, "birefringence_at_589_nm": 0.565, "abbe_number": null, "onset_of_direct_absorption_at_1_per_μm_eV": 1.15, "onset_above_band_gap_eV": 0.09, "onset_of_direct_absorption_at_10_per_μm_eV": 1.33, "direct_absorption_at_589_nm_per_μm": 19, "efficiency_of_an_ideal_solar_cell_0.5_μm_thick_by_direct_absorption_percent": 29.5}, "ground_state": {"method": "r²SCAN", "program": "dft", "energy_above_hull_meV_per_atom": 0, "magnetic_order": "antiferromagnetic"}, "notes_on_the_results": {"notes": ["Every transition is moved up by 0.71 eV, which makes the least direct gap 1.15 eV, as in HSE06. The band gap in HSE06 is 1.06 eV, and without phonons nothing is absorbed between the two.", "The transition across r²SCAN's least direct gap, at a point near k = (0.41, 0.18, 0), is forbidden or nearly so: its Kane energy 2|p|²/m is under 0.01 eV. No transition at that point up to 3.0 eV higher has a mean Kane energy of 1 eV.", "Some polarisation reaches 1 per μm at 1.15 eV, and at 1.27 eV all of them do, a spread of 0.12 eV. By axis, it is first reached at 1.27 eV across c and 1.15 eV along c.", "Up to 8 eV, the mean ε₂, smoothed by 0.1 eV, has 7 peaks, of which the lowest in energy and the most prominent are 5.2 at 1.4 eV, 7.1 at 1.8 eV, 4.3 at 2.7 eV and 6.5 at 7.0 eV.", "Light of 589 nm lies above the direct gap, so the index there is the real part of a complex one, which we haven't tested and which can change fast with the wavelength. The mean index rises by 0.2356 from 656 to 486 nm, for an Abbe number of 5.1, which doesn't count, since the crystal absorbs at or near those wavelengths.", "The mean indices, the absorption, its onsets and the efficiency are from n and k averaged over the three principal polarisations, whose permittivities are the eigenvalues of the complex tensor. The electronic permittivity is the mean of those eigenvalues in the static limit, and so needn't be the mean index squared. At 589 nm the three polarisations have indices of 1.83, 2.40 and 2.40, and coefficients 4πk/λ of 50, 3.6 and 3.6 per μm. Where the polarisations differ much, a real film or powder can be far from their mean, depending on its grains' size and orientation. Strong transitions at lower photon energies push at least one polarisation's ε₁ near or below zero there. Local fields and those transitions' lifetimes would move and weaken that resonance, so the values at this wavelength are only rough.", "Sunlight (AM1.5G) offers 45.2 mA/cm² above the band gap of 1.06 eV, of which a film 500 nm thick on a mirror, with no reflection at its front, absorbs 41.7 by direct transitions. With only the radiative loss of a perfect absorber with that gap, a film's efficiency would be 29.5%. That is as uncertain as the absorption near the edge.", "The shift exceeds the gap that it corrects, so the strength of the absorption near the edge is uncertain. Where that absorption is strong, the index is uncertain too, even at long wavelengths. In a magnet one shift for all transitions is crude, and those within an ion's own shell, which colour many such crystals, are missing. If p, d or f levels of Ir form a band edge, spin–orbit coupling mixes them, which can brighten a weak or forbidden transition, though not one that parity forbids, and can shrink the spread between polarisations.", "HSE06 can hold up moments and open a false gap in a compound of a 4d or 5d metal that is really a metal, as many ruthenates and molybdates are.", "The remaining notes are on the crystal's structure and ground state.", "The crystal's relaxation began in space group C2/c with 30 atoms in the primitive cell, and ended within 0.03 Å of the higher symmetry of space group P6_3/mmc.", "Against the structure on which the magnetic orders were first compared, the lowest one's relaxation shifts atoms by up to 0.06 Å.", "Without a U, the gap in r²SCAN of a compound with moments on an open d shell can be several times too narrow."]}, "run_times": {"this_property": ["HSE06 single point with band energies (30 atoms, 24 k-points, bands at 5 k-points, spin-polarised): 2.6 min on 16 vCPUs (AMD EPYC).", "r²SCAN single point with independent-particle optics (30 atoms, 96 k-points, 48-point k-mesh for the optics, 269 bands, k·p interpolation between the k-points, spin-polarised): 2.3 min on 16 vCPUs (AMD EPYC).", "r²SCAN single point with independent-particle optics (30 atoms, 96 k-points, 1 k-point for the optics, 85 empty bands, spin-polarised): 2.1 min on 16 vCPUs (AMD EPYC).", "Together these used 1.9 vCPU-hours."]}}